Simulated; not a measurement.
{"material": "amorphous As₄₂Se₃₅Te₂₃", "family": "infrared chalcogenide glasses", "design": {"base": "As", "second": "Se", "second_percent": 35, "third": "Te", "third_percent": 23, "fourth": null, "fourth_percent": 0}, "nominal_atomic_percent": {"As": 42.0, "Se": 35.0, "Te": 23.0}, "method": "One cell of this glass, which learned potentials quenched from the melt and DFT then relaxed. One cell's values scatter about the glass's. The melts were cooled under a load, which was chosen to bring six trial glasses near their measured densities. So fast a quench leaves more disorder than a real glass has, and the composition may really crystallise or unmix. VASP then calculated the cells in r²SCAN+rVV10 at one k-point, without spin. A cell counts as relaxed if no force is over 0.15 eV/Å. A learned potential proposes how the ions follow a strain or a field, and directions in which it slides are pinned. That can leave one cell's modulus a fifth too high. The moduli are Voigt's averages, an upper bound. Neighbours are counted within 0.4 Å of the sum of their covalent radii but not across four-membered rings, and their means are over the atoms. The mean bond length averages each kind of bond's median. The formation energy is from the elements' crystals and molecules, whose runs had their own cutoff and k-meshes, with no correction. The electrons' responses are plain r²SCAN's. The spectrum is of independent electrons on a finer mesh, with the empty bands raised by HSE06's shift. Tauc's line is fitted where α is 100,000 to 400,000 per cm. The index is at 1550 nm, from that spectrum alone. The index leaves out the defects' absorption, below the Tauc gap or under 0.25 eV in r²SCAN. A nearly gapless cell's index can be a fifth from the others'.", "check_against_measurements": {"summary": "Against measurements on chalcogenide films and glasses, this method's mean error, and its root-mean-square error in a change, were: density 3% low and 4% (32 cases, and 1 with no value); Young's modulus 14% low and 20% (32 cases); index 7% high and 11% (18 cases); dielectric constant κ 4% high and 24% (8 cases, and 2 with no value); Tauc gap 22% low and 29% (27 cases). Over amorphous materials of all sorts, they were 1% high and 2% for 50 bond lengths, and 1% high and 13% for 53 coordination numbers. Between like materials the Tauc gap did no better than predicting no change. There were too few cases to judge dielectric constant κ. No formation energy or thermal conductivity was compared.", "properties": {"density": {"bar": "met", "least_change_taken_as_resolved": "10%"}, "Young's modulus": {"bar": "missed, with an error in a change of 20%, against a bar of 13% and 44% for predicting no change", "least_change_taken_as_resolved": "22%"}, "refractive index": {"bar": "missed, with an error in a change of 11%, against a bar of 3.5% and 22% for predicting no change", "least_change_taken_as_resolved": "13%"}, "mean bond length": {"bar": "missed, with an error in a change of 2.7% among films, against a bar of 2% and 22% for predicting no change", "least_change_taken_as_resolved": "4%"}, "mean coordination number": {"bar": "missed, with an error in a change of 13% (15% among films), against a bar of 10% and 69% for predicting no change", "least_change_taken_as_resolved": "17%"}}, "failed": {"Tauc gap, between like materials": "an error in a change of 29%, against a bar of 9% and 24% for predicting no change"}}, "atoms_in_the_cell": {"As": 42, "Se": 35, "Te": 23}, "density_g_per_cm3": 4.731, "youngs_modulus_gpa": 16.138, "mean_coordination": 2.44, "mean_bond_length_angstrom": 2.513, "formation_energy_ev_per_atom": 0.022, "static_dielectric_constant": 12.637, "refractive_index": 3.211, "tauc_gap_ev": 1.203, "bulk_modulus_gpa": 13.749, "shear_modulus_gpa": 6.186, "electronic_dielectric_constant": 9.434, "hse06_gap_between_levels_at_gamma_ev": 1.387, "failures": [], "structure_from_the_learned_potential": {"cubic_cell_side_angstrom": 14.48, "positions_angstrom": {"As": [[12.117, 1.688, 3.397], [9.59, 8.228, 5.089], [4.963, 8.309, 0.829], [4.008, 7.455, 6.039], [14.298, 6.476, 13.717], [1.728, 4.117, 11.623], [3.555, 5.647, 12.385], [6.878, 0.569, 1.264], [9.442, 5.295, 9.636], [2.831, 2.069, 5.203], [11.926, 5.778, 14.051], [5.873, 5.107, 1.335], [13.726, 0.58, 4.919], [11.078, 5.445, 3.086], [5.207, 13.502, 6.219], [6.711, 9.959, 12.992], [10.993, 12.633, 2.122], [12.569, 12.035, 11.121], [1.08, 1.095, 13.864], [0.513, 7.675, 6.792], [2.891, 10.058, 3.323], [2.579, 7.834, 9.718], [8.005, 5.378, 6.282], [10.002, 2.062, 0.13], [1.724, 1.499, 8.686], [5.778, 12.018, 13.966], [14.475, 12.218, 3.371], [8.544, 13.453, 6.552], [9.938, 8.285, 1.427], [13.257, 13.338, 9.135], [11.863, 13.534, 5.64], [4.263, 1.629, 11.479], [12.526, 5.059, 7.822], [3.151, 2.498, 1.963], [8.849, 12.687, 11.666], [5.96, 11.445, 1.901], [9.135, 5.877, 1.572], [13.139, 1.69, 7.056], [3.433, 11.352, 13.538], [0.693, 9.655, 11.934], [12.2, 11.614, 4.128], [6.617, 0.935, 8.963]], "Se": [[8.705, 0.058, 14.216], [3.712, 11.505, 11.15], [11.423, 3.334, 6.547], [11.988, 7.62, 2.527], [3.321, 8.892, 13.703], [8.708, 14.167, 8.877], [10.641, 6.571, 8.008], [12.25, 4.208, 1.362], [1.572, 14.144, 7.182], [7.29, 13.244, 2.8], [6.452, 0.682, 11.41], [1.216, 1.0, 1.777], [13.313, 8.573, 13.09], [3.726, 12.172, 2.449], [6.395, 6.74, 14.08], [1.646, 6.13, 8.285], [4.867, 13.809, 8.591], [14.212, 9.654, 9.745], [4.461, 1.247, 3.546], [4.46, 6.43, 10.296], [2.181, 3.868, 3.719], [6.94, 0.701, 5.91], [7.251, 6.282, 2.999], [1.237, 3.526, 13.894], [9.427, 11.064, 9.902], [10.293, 0.501, 4.417], [7.327, 4.805, 8.481], [8.852, 9.52, 3.182], [13.368, 6.142, 5.854], [0.064, 5.839, 11.396], [9.267, 3.554, 12.818], [0.593, 3.112, 7.216], [6.879, 11.723, 6.377], [7.547, 7.785, 6.343], [1.917, 7.275, 4.846]], "Te": [[3.605, 6.32, 1.921], [14.296, 0.934, 10.435], [10.059, 10.16, 6.812], [6.213, 10.92, 10.574], [12.048, 10.873, 0.536], [5.907, 4.4, 4.989], [10.703, 9.108, 10.933], [8.962, 11.066, 13.76], [12.765, 10.44, 6.79], [11.138, 14.031, 12.049], [3.675, 9.352, 7.841], [0.951, 11.955, 8.711], [0.227, 12.168, 12.608], [4.333, 3.263, 7.029], [3.597, 0.342, 13.681], [5.124, 9.268, 4.498], [1.476, 11.125, 5.29], [12.558, 0.069, 1.348], [5.36, 3.771, 12.585], [8.706, 7.263, 11.302], [8.376, 2.579, 2.188], [0.071, 10.245, 1.639], [11.676, 4.056, 12.096]]}}, "structure_relaxed_by_dft": {"cubic_cell_side_angstrom": 14.589, "positions_angstrom": {"As": [[12.058, 1.647, 3.449], [9.485, 8.255, 4.937], [5.205, 8.389, 0.94], [4.075, 7.536, 6.117], [14.316, 6.614, 13.821], [1.744, 4.205, 11.775], [3.601, 5.698, 12.551], [6.97, 0.645, 1.244], [9.377, 5.4, 9.675], [2.778, 2.156, 5.199], [11.96, 5.812, 14.118], [5.907, 5.108, 1.358], [13.807, 0.702, 4.981], [11.073, 5.461, 3.039], [5.209, 13.468, 6.326], [6.808, 10.05, 13.503], [10.928, 12.416, 2.465], [12.741, 12.248, 11.206], [0.978, 1.162, 13.925], [0.525, 7.712, 6.915], [2.892, 10.109, 3.355], [2.667, 7.951, 9.9], [8.019, 5.424, 6.285], [10.171, 1.874, 0.076], [1.859, 1.631, 8.721], [5.827, 12.212, 14.12], [0.274, 12.497, 3.242], [8.566, 13.674, 6.665], [9.934, 8.276, 1.308], [13.492, 13.621, 9.294], [12.043, 13.794, 5.889], [4.279, 1.761, 11.582], [12.559, 5.106, 7.951], [3.057, 2.499, 1.946], [8.952, 12.634, 11.581], [5.963, 11.636, 1.964], [9.167, 5.865, 1.488], [13.378, 1.823, 7.142], [3.492, 11.476, 13.734], [0.711, 9.848, 12.148], [12.645, 12.04, 4.266], [6.484, 0.87, 9.062]], "Se": [[8.725, 14.543, 14.299], [3.881, 11.504, 11.35], [11.566, 3.368, 6.627], [11.934, 7.681, 2.519], [3.353, 9.071, 14.188], [8.703, 14.441, 8.973], [10.605, 6.543, 7.973], [12.323, 4.246, 1.342], [1.545, 14.389, 7.218], [7.264, 13.447, 2.844], [6.387, 0.606, 11.515], [1.091, 1.032, 1.736], [13.319, 8.699, 13.114], [3.684, 12.251, 2.492], [6.501, 6.735, 14.225], [1.703, 6.273, 8.452], [4.898, 13.695, 8.72], [14.469, 9.892, 9.912], [4.383, 1.266, 3.534], [4.4, 6.31, 10.359], [2.154, 3.957, 3.681], [6.839, 0.667, 6.035], [7.366, 6.226, 3.035], [1.128, 3.594, 14.018], [9.681, 11.282, 9.656], [10.337, 0.426, 4.635], [7.287, 4.883, 8.478], [8.723, 9.5, 3.014], [13.498, 6.141, 5.996], [0.103, 5.973, 11.512], [9.484, 3.401, 12.877], [0.701, 3.282, 7.27], [7.03, 11.825, 6.436], [7.541, 7.857, 6.323], [1.936, 7.367, 4.968]], "Te": [[3.713, 6.417, 1.939], [0.046, 1.065, 10.551], [10.228, 10.244, 6.464], [6.034, 10.061, 11.007], [12.096, 10.859, 0.704], [5.988, 4.363, 4.975], [10.882, 9.245, 10.551], [9.295, 10.9, 13.527], [12.946, 10.078, 5.967], [11.108, 14.145, 12.005], [3.765, 9.42, 7.959], [1.013, 12.165, 8.77], [0.206, 12.353, 12.816], [4.364, 3.255, 7.001], [3.508, 0.426, 13.716], [5.137, 9.416, 4.579], [1.476, 11.25, 5.299], [12.464, 14.352, 1.6], [5.444, 3.844, 12.702], [8.81, 7.551, 11.198], [8.65, 2.444, 2.218], [0.064, 10.307, 1.775], [11.864, 4.023, 12.211]]}}, "run_times": ["melt and quench on a learned NEP in LAMMPS, and an anneal on PET-MAD-S 1.6, 6 runs (100 atoms): 1,025 to 1,123 s each on 4 vCPUs (AMD EPYC).", "r²SCAN+rVV10 relaxation in VASP, 6 runs (100 atoms): 778 to 1,362 s each on 16 vCPUs (AMD EPYC, Intel Xeon).", "r²SCAN response to a field in VASP, 4 runs (100 atoms): 1,414 to 2,799 s each on 16 vCPUs (AMD EPYC, Intel Xeon).", "r²SCAN+rVV10 force constants in VASP, 4 runs (100 atoms): 413 to 706 s each on 16 vCPUs (AMD EPYC, Intel Xeon).", "r²SCAN+rVV10 elastic constants in VASP, 6 runs (100 atoms): 621 to 1,437 s each on 16 vCPUs (AMD EPYC, Intel Xeon).", "HSE06 levels in VASP, 4 runs (100 atoms): 167 to 262 s each on 16 vCPUs (AMD EPYC, Intel Xeon).", "r²SCAN optical spectrum in VASP, 4 runs (100 atoms): 364 to 536 s each on 16 vCPUs (Intel Xeon)."]}